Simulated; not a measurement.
{"formula": "La2Mg16Bi", "space_group": "R3m", "property": "relaxed structure and formation energy", "method": {"name": "r²SCAN", "program": "dft", "known_error": "On alloys and other crystals with few anions or none in our tests, it missed measured formation enthalpies by 0.05 eV per atom and volumes by 1.5% on average. Its competing phases and elements may have used any of our builds. Put on one zero, their energies agreed within 0.13 meV per atom in nine of ten, but about one magnetic run in fifty ended in another state."}, "notes": ["A learned potential took the relaxation's first steps, and DFT finished it. No distortion of lower symmetry was looked for, except any that an order of spins or orbitals brings, so the crystal may be unstable against one.", "The values with spin–orbit coupling rest on a further run, with no atom moved. All the others leave it out.", "The hull is built from a list of measured and predicted phases of these elements, in the same method. Most of those were relaxed by a learned potential and then loosely by DFT, which in a few left the potential's cell as it was.", "Without spin–orbit coupling, which lowers free atoms of Tl, Pb, Bi and Po, the cohesive energy is too high.", "The states at the Fermi level are averaged over about 0.1 eV.", "A label such as La1 counts that element's sites, in the structure's order.", "The formation energy is relative to double hcp La, hcp Mg and rhombohedral Bi.", "Our list of phases has no other structure of this formula, so none was compared."], "values": {"formation_energy_eV_per_atom": -0.125, "energy_above_hull_meV_per_atom": 61, "cohesive_energy_eV_per_atom": 2.1, "band_gap_eV": 0.0, "states_at_fermi_level_per_eV_per_atom": 0.41, "unenhanced_sommerfeld_coefficient_mJ_per_K2_per_mol_of_atoms": 0.96, "density_g_per_cm3": 3.06, "volume_Å3_per_atom": 24.99, "magnetic_order": "none", "formation_energy_with_spin_orbit_eV_per_atom": -0.12, "band_gap_with_spin_orbit_eV": 0.0, "states_at_fermi_level_with_spin_orbit_per_eV_per_atom": 0.41, "dimensions_of_bonding": 3, "is_polar": true, "nearest_neighbours_Å": {"Mg–Mg": 2.94, "Mg–Bi": 3.0, "La–Bi": 3.45, "La–Mg": 3.59}, "neighbours": {"La1": "1 Bi at 3.45 Å and 18 Mg at 3.60 to 3.95 Å", "La2": "19 Mg at 3.59 to 4.06 Å", "Mg1": "1 Bi at 3.00 Å, 12 Mg (3 at 3.15, 3 at 3.29 and 6 at 3.51 Å) and 1 La at 3.59 Å", "Mg2": "9 Mg at 2.99 to 3.15 Å, 1 Bi at 3.21 Å and 2 La at 3.85 and 3.95 Å [icosahedron]", "Mg3": "9 Mg at 2.94 to 3.29 Å and 3 La (1 at 3.81, 1 at 3.82 and 1 at 4.06 Å) [distorted icosahedron]", "Mg4": "8 Mg at 2.94 to 3.16 Å, 1 Bi at 3.33 Å and 3 La (1 at 3.76, 1 at 3.92 and 1 at 3.95 Å) [distorted icosahedron]", "Mg5": "9 Mg at 2.99 to 3.51 Å, 1 Bi at 3.59 Å and 2 La at 3.60 Å", "Bi": "13 Mg at 3.00 to 3.59 Å and 1 La at 3.45 Å"}, "lowest_mixture_of_other_formulas": [{"formula": "LaMg12", "space_group": "I4/mmm", "share_of_atoms": 0.684, "formation_energy_eV_per_atom": -0.069, "structure_is_from": "the Materials Project"}, {"formula": "Mg", "share_of_atoms": 0.21}, {"formula": "LaBi", "space_group": "Fm-3m", "share_of_atoms": 0.105, "formation_energy_eV_per_atom": -1.312, "structure_is_from": "the Materials Project"}], "energy_above_that_mixture_meV_per_atom": 61}, "structure": {"cell": {"a": 10.411, "c": 15.175}, "sites": [["La", "3a", 0, 0, 0], ["La", "3a", 0, 0, 0.3391], ["Mg", "3a", 0, 0, 0.5756], ["Mg", "9b", 0.1634, 0.8366, 0.5021], ["Mg", "9b", 0.1652, 0.8348, 0.1577], ["Mg", "9b", 0.1741, 0.8259, 0.8457], ["Mg", "18c", 0.0241, 0.3574, 0.3348], ["Bi", "3a", 0, 0, 0.773]], "relaxed_in": "r²SCAN", "before_relaxation": {"source": "a calculated one from the Alexandria database", "space_group": "R3m", "cell": {"a": 10.44, "c": 15.201}, "sites": [["La", "3a", 0, 0, 0], ["La", "3a", 0, 0, 0.3409], ["Mg", "3a", 0, 0, 0.573], ["Mg", "9b", 0.1635, 0.8365, 0.5025], ["Mg", "9b", 0.165, 0.835, 0.158], ["Mg", "9b", 0.175, 0.825, 0.8466], ["Mg", "18c", 0.0231, 0.3561, 0.3354], ["Bi", "3a", 0, 0, 0.7722]]}}, "notes_on_the_results": {"notes": ["No lower state came from starting with parallel or opposed spins."]}, "run_times": {"relaxation_and_ground_state": ["The learned potential PET-MAD, first guess at the structure, which DFT may not use (19 atoms): 12 s on 4 vCPUs (AMD EPYC).", "r²SCAN single point, 4 runs (19 atoms): from 13 s (80 k-points, light settings) to 36 s (100 k-points, light settings) on 4 vCPUs, summing to 87 s.", "r²SCAN single point, 7 runs: from 12 s (19 atoms, 80 k-points, spin-polarised, light settings) to 58 s (38 atoms, 64 k-points, spin-polarised, light settings) on 16 vCPUs, summing to 2.8 min.", "r²SCAN relaxation (19 atoms, 108 k-points, 5 steps): 24 s on 16 vCPUs (Intel Xeon).", "r²SCAN single point with band energies (19 atoms, 108 k-points, bands at 69 k-points): 21 s on 16 vCPUs (AMD EPYC).", "r²SCAN single point with density of states (19 atoms, 50 k-points, 400-point k-mesh for the density of states): 10 s on 16 vCPUs (AMD EPYC).", "r²SCAN+SOC single point with density of states (19 atoms, 50 k-points, 400-point k-mesh for the density of states): 49 s on 16 vCPUs (AMD EPYC).", "Together these used 79 vCPU-minutes."]}}